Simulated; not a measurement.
{"formula": "La3Ni2Zn2Si4", "space_group": "Immm", "property": "Bader charges", "method": {"name": "r²SCAN, with Bader's analysis of the density", "program": "our DFT code", "known_error": "In our tests on over 100 crystals, our DFT code's and VASP's mean charges of an element differed by 0.01 e in the median, and by about 0.3 e at most, in perchlorates, where our DFT code's match a calculation with all the electrons."}, "notes": ["Sites are numbered by element in the order of the structure's list, and are given only where an element's atoms differ by 0.05 e or more.", "A Bader charge is not an oxidation state: in a salt it's usually smaller, and in an alloy it also counts how the atoms share the space.", "Our own script averages the atoms' charges, and gives any maximum of the density on a bond between two like atoms of a non-metal or metalloid to those atoms.", "Electrons between the atoms, as in an electride, count as an atom's unless the density has a maximum there."], "values": {"mean_charges_e": {"La": 1.46, "Ni": -0.52, "Zn": -0.4, "Si": -0.63}, "charges_of_unlike_sites_e": {"Si1": -0.89, "Si2": -0.37}, "mean_basin_volumes_Å3": {"La": 22.0, "Ni": 14.5, "Zn": 18.8, "Si": 20.3}}, "structure": {"cell": {"a": 4.171, "b": 4.285, "c": 23.938}, "sites": [["La", "2a", 0, 0, 0], ["La", "4j", 0.5, 0, 0.1549], ["Ni", "4i", 0, 0, 0.2495], ["Zn", "4j", 0.5, 0, 0.3993], ["Si", "4i", 0, 0, 0.4503], ["Si", "4j", 0.5, 0, 0.2953]], "relaxed_in": "r²SCAN", "starting_structure": "a calculated one from the Open Quantum Materials Database"}, "ground_state": {"method": "r²SCAN", "program": "our DFT code", "energy_above_hull_meV_per_atom": 21, "magnetic_order": "none"}, "run_times": {"this_property": ["Our DFT code, r²SCAN single point with Bader charges (11 atoms, 480 k-points): 18 s on 16 vCPUs (AMD EPYC)."]}}